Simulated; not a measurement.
{"formula": "(H3O)2MgZr2(SO4)6·2H2O", "space_group": "P1", "property": "pair of antisites", "of": {"defect": "Mg and Zr on each other's sites", "charge": 0}, "method": {"name": "r²SCAN+rVV10 supercell, relaxed in a fixed cell", "program": "dft", "known_error": "It wasn't checked against measurement; in our tests larger cells changed it by up to 0.52 eV, and may change it by more where the two atoms aren't neighbours or leave their sites."}, "notes": ["Two nearby atoms of unlike elements, from among Mg and Zr, were exchanged in a supercell of 94 atoms that repeats every 9.3 Å, and all atoms were relaxed in the fixed cell.", "Only the neutral defect was calculated, though in a crystal with a gap a charged one may cost less.", "An element's sites are numbered in the order in which the structure lists them.", "The remaining notes are on the crystal's structure and ground state.", "The gap in r²SCAN+rVV10 is typically 20 to 30% too narrow, by our tests."], "caution": "The crystal's structure or ground state is in some doubt; see the notes after the results.", "structure": {"cell": {"a": 5.054, "b": 8.298, "c": 12.719, "alpha": 92.51, "beta": 91.53, "gamma": 95.56}, "sites": [["Mg", "1a", 0.0474, -0.0027, 0.0048], ["Zr", "1a", 0.1385, 0.4199, 0.9739], ["Zr", "1a", 0.6826, 0.1692, 0.6234], ["H", "1a", 0.033, 0.6349, 0.6283], ["H", "1a", 0.1089, 0.0767, 0.3485], ["H", "1a", 0.1308, 0.9337, 0.2545], ["H", "1a", 0.2632, 0.9079, 0.3727], ["H", "1a", 0.2867, 0.7082, 0.6849], ["H", "1a", 0.5182, 0.5108, 0.3904], ["H", "1a", 0.5516, 0.5944, 0.2773], ["H", "1a", 0.643, 0.4146, 0.2875], ["H", "1a", 0.5717, 0.8357, 0.9765], ["H", "1a", 0.716, 0.8261, 0.8719], ["S", "1a", 0.1869, 0.329, 0.4779], ["S", "1a", 0.2019, 0.0773, 0.8042], ["S", "1a", 0.1843, 0.6906, 0.1197], ["S", "1a", 0.5915, 0.216, 0.1075], ["S", "1a", 0.6512, 0.8656, 0.5147], ["S", "1a", 0.6362, 0.5135, 0.7993], ["O", "1a", 0.0263, 0.8309, 0.1196], ["O", "1a", 0.0071, 0.534, 0.1195], ["O", "1a", 0.1306, 0.1836, 0.8984], ["O", "1a", 0.1267, 0.2544, 0.373], ["O", "1a", 0.1125, 0.9552, 0.3296], ["O", "1a", 0.1807, 0.9169, 0.8455], ["O", "1a", 0.1601, 0.6135, 0.6827], ["O", "1a", 0.324, 0.4901, 0.4737], ["O", "1a", 0.3791, 0.7089, 0.2051], ["O", "1a", 0.4209, 0.0674, 0.0755], ["O", "1a", 0.3093, 0.6716, 0.013], ["O", "1a", 0.3612, 0.222, 0.5375], ["O", "1a", 0.4699, 0.1325, 0.7722], ["O", "1a", 0.4682, 0.3571, 0.0632], ["O", "1a", 0.4638, 0.8291, 0.4257], ["O", "1a", 0.6384, 0.5223, 0.3251], ["O", "1a", 0.3786, 0.4589, 0.8475], ["O", "1a", 0.6289, 0.2377, 0.2201], ["O", "1a", 0.5093, 0.9219, 0.6127], ["O", "1a", 0.6572, 0.6813, 0.7774], ["O", "1a", 0.716, 0.8898, 0.9388], ["O", "1a", 0.6794, 0.407, 0.7085], ["O", "1a", 0.8587, 0.2115, 0.0557], ["O", "1a", 0.8192, 0.0263, 0.4989], ["O", "1a", 0.8112, 0.7367, 0.533], ["O", "1a", 0.8375, 0.4831, 0.8859], ["O", "1a", 0.9434, 0.3339, 0.5409], ["O", "1a", 1.0085, 0.099, 0.7187]], "relaxed_in": "r²SCAN+rVV10", "starting_structure": "a calculated one from the Alexandria database"}, "values": {"energy_to_exchange_two_nearby_atoms_eV": 0.88}, "ground_state": {"method": "r²SCAN+rVV10", "program": "dft", "energy_above_hull_meV_per_atom": 54, "magnetic_order": "none"}, "notes_on_the_results": {"notes": ["The cheapest pair is Mg–Zr1 (3.53 Å), whose exchange takes 0.88 eV.", "The mean distance to the atoms that were nearest to each site goes from 2.08 to 2.14 Å with Zr on Mg's site (5 O, which end at 2.07 to 2.24 Å) and from 2.12 to 2.08 Å with Mg on Zr1's site (6 O, which end at 1.94 to 2.22 Å). The distances that shorten by 0.4 Å or more, to under 3.6 Å, are 1 O–Zr from 3.13 to 2.23 Å, 1 Mg–O from 3.13 to 2.14 Å, 1 H–Mg from 3.11 to 2.70 Å, 1 H–Mg from 3.90 to 3.30 Å, 1 O–O from 3.11 to 2.70 Å, 2 O–O from 3.34 to 2.85 Å and 10 more, which may include new bonds. In all, 1 Mg and 1 O move by 0.8 Å.", "The crystal's gap in r²SCAN+rVV10 is 2.98 eV, and the swap leaves no level deep in it, and no free electrons or holes. Its empty levels lie down to about 0.3 eV under the conduction band.", "A learned potential (PET-OMat) finds the crystal itself ready to distort, which may be its own error, so DFT started from the undistorted crystal. Other minima weren't looked for, and one may be lower. Also relaxed: Mg–Zr2 (5.44 Å), 1.68 eV higher; Mg–Zr2 (6.03 Å), 1.83 eV higher.", "The remaining notes are on the crystal's structure and ground state.", "The crystal's relaxation moved far from the starting structure.", "Another structure of this formula, one from the Materials Project in space group P1 too but with its atoms arranged differently, lies 18 meV per atom below the crystal."]}, "run_times": {"this_property": ["The learned potential PET-OMat, relaxations of a supercell with an antisite pair (94 atoms, 3 defect positions): 2.1 min on 16 vCPUs (AMD EPYC).", "r²SCAN+rVV10 relaxation in a fixed cell, 4 runs (94 atoms, 8 k-points): from 53 s (10 steps) to 6.5 min (35 steps) on 16 vCPUs, summing to 11 min.", "r²SCAN+rVV10 single point, 9 runs: from 26 s (47 atoms, 16 k-points) to 63 s (94 atoms, 18 k-points) on 16 vCPUs (Intel Xeon), summing to 7.4 min.", "Together these used 5.5 vCPU-hours.", "Its runs, timed or not, include those on the perfect crystal."]}}